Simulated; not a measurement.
{"formula": "LiPdAu2O4", "space_group": "C2/m", "property": "Mössbauer parameters", "of": {"nucleus": "197Au"}, "method": {"name": "r²SCAN", "program": "dft", "known_error": "Those of linear gold(I) were 11 to 38% too small, and those of square-planar gold(III) up to 1.9 mm/s off, most of all where the measured one is near zero."}, "notes": ["Spin–orbit coupling is left out, which can move the gradients at and beside Au. In our tests it moved some heavy elements' by next to nothing, and Bi's in Bi₂Se₃ by over half."], "structure": {"cell": {"a": 12.186, "b": 3.048, "c": 5.128, "beta": 97.7}, "sites": [["Li", "2a", 0, 0, 0], ["Pd", "2d", 0, 0.5, 0.5], ["Au", "4i", 0.2513, 0, 0.7367], ["O", "4i", 0.0843, 0, 0.6896], ["O", "4i", 0.4134, 0, 0.8046]], "relaxed_in": "r²SCAN", "starting_structure": "a calculated one, made by putting other elements into a structure from the Materials Project or the Crystallography Open Database and relaxing it with the learned potential PET-OMat"}, "values": {"sites": {"Au": {"isomer_shift_mm_per_s": null, "quadrupole_splitting_mm_per_s": -2.71, "Vzz_1e21_V_per_m2": -25.3, "asymmetry": 0.2, "Vzz_axis": "towards a neighbouring O"}}}, "ground_state": {"method": "r²SCAN", "program": "dft", "energy_above_hull_meV_per_atom": 25, "magnetic_order": "none"}, "notes_on_the_results": {"notes": ["The parameters are for atoms at rest. Velocities are for the γ ray of 77.3 keV. The splitting has the sign of eQVzz, for the ground level's tabulated quadrupole moment Q of +547 mb (Stone, IAEA, INDC(NDS)-0833, 2021).", "At Au the isomer shift comes out as +1.14 mm/s.", "By Löwdin's projections in the DFT code, Au's d orbitals hold 9.35 electrons, and dxy + dx²−y² − (dxz + dyz)/2 − dz² is +0.50, with z along the axis of Vzz. These counts move charge from anions to cations, so they compare only between sites with like neighbours, and to about 0.03 electron. A positive imbalance makes Vzz more positive, but uneven p orbitals, which aren't counted, often outweigh it.", "The isomer shift is against a source in Pt, from the density at the nucleus by a straight line that is fitted to the measured shifts of 12 sites. It misses those by nearly a fifth of their range, so the shift isn't given as a value."]}, "run_times": {"this_property": ["r²SCAN single point with electric field gradients (8 atoms, 4,680 k-points): 81 s on 16 vCPUs (Intel Xeon).", "r²SCAN single point with electric field gradients on a coarser k-mesh as a check (8 atoms, 2,352 k-points): 1.7 min on 4 vCPUs (Intel Xeon).", "r²SCAN single point (8 atoms, 1,024 k-points): 16 s on 16 vCPUs (Intel Xeon).", "Together these used 33 vCPU-minutes."]}}